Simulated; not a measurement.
{"material": "amorphous LaAlO₃", "defect": "Zn in place of Al", "method": "These results are calculated by density functional theory, in the hybrid HSE06 unless a key names another functional. The film is modelled by 6 periodic cells, with no surface, which were chosen from 8 for a low energy and a wide gap. First the learned potential PET-MAD-S 1.6 quenched them from the melt at about 60 K/ps, with springs to keep hot anions from pairing. r²SCAN then aged each by keeping whichever of over 100 local disturbances lowered it, and r²SCAN+rVV10 relaxed it to zero stress. Plain r²SCAN then relaxed its atoms once more. Each site is a random Al atom of a cell. The film only relaxes about the defect, and isn't melted or annealed with it, so an impurity that was there during growth may be bonded otherwise. Our plane-wave PAW DFT code relaxed each charge at fixed volume and spin, first in r²SCAN (500 eV) from distorted starts and from the neighbouring charges' structures, and then in HSE06 (450 eV) from the best of those, at the k-point (¼, ¼, ¼), with Γ too for the band edges. Spin–orbit coupling and zero-point motion are left out. Charged cells have Kumagai and Oba's correction, and vertical levels that of Gake et al., both in our own code, with the film's dielectric constants from perturbation theory in r²SCAN, at Γ in one to three of its cells.", "known_error": "In our tests, mostly on vacancies, H and main-group guests in oxides and nitrides, a site's thermodynamic level in HSE06 moved by 0.05 eV in VASP at the same structures (root mean square), by 0.2 in a cell four times as large, and by 0.2 with 60% more starts, which moved a mean of six sites by 0.1. Most hardly moved, and a few by 1 eV or more. Those starts moved HSE06's vertical levels by 0.4 eV, and formation energies in both HSE06 and r²SCAN by 0.2, apart from two sites in Si₃N₄. Where we compared them, HSE06's gaps of such cells lay from about 1.5 eV under measured ones (SiO₂ and AlN) to about 1 over (Nb₂O₅), so whether a level near an edge is in a real film's gap isn't settled.", "check_against_measurements": "In HSE06, eleven vertical levels in amorphous oxides were 0.9 eV from measured absorption, photoemission and detrapping energies (root mean square), which misses our bar of 0.6, though an absorption also has the attraction that these leave out. The error in a change was 1.2 eV, against 2.1 for predicting none. HSE06's thermodynamic levels in two silicate glasses failed against redox potentials in melts: under 80% of pairs were in order, and changes were worse than predicting none. A melt compensates each charge and these cells don't, and the errors follow the defect's charge, by about 1 eV for each unit.", "definitions": "A level is the Fermi level at which two relaxed charges are equal in energy, whatever barrier lies between them. A vertical level keeps the atoms of its first charge, and has no attraction between electron and hole. Each method's edges are its own highest filled and lowest empty levels of the same cell with nothing added. They can be tail states, and they and the film's own traps can lie on the miscoordinated atoms that a fast quench leaves. U is the level at which a charge gains an electron less that at which it loses one. It is given only at sites where every carrier is on or beside the defect, and the spin on the Zn changes in both steps with no bond between anions made or broken, so its mean needn't be the difference of the mean levels. A carrier counts as spread if under about half of it lies in a sphere of 15 atoms' volume. So small a cell can't hold a shallow, hydrogen-like state. A state with no unpaired electron is spin-restricted. Each method has its own state of each charge, which is the lowest that it found, except that one with a spread carrier has to be 0.7 eV lower to count, and one with a carrier trapped elsewhere 0.5 eV. Charges that weren't tried can be lower, as the film itself can trap further carriers. A bond is any contact within 0.45 Å of the covalent radii's sum that no third atom bridges at over 80°. Formation energies have the Fermi level at the method's own valence edge, and exchange atoms with hcp Zn and fcc Al. They leave out what the glass itself gained, where undoing the defect shows a gain. If the Zn held all the change, its formal valence would be the charge plus 3. An atom's spin or share is that in its Voronoi cell.", "charges_tried": ["0", "−1"], "site": "4 of 6", "place_angstrom": [11.75, 7.16, 7.25], "bonds_of_the_Al_that_was_there_in_r2scan": "O at 1.73, O at 1.74, O at 1.78, O at 1.80 Å", "the_host_cells_atoms_by_number_of_bonds_in_r2scan": {"Al": {"4": 18, "5": 3}, "La": {"5": 1, "6": 6, "7": 10, "8": 4}, "O": {"3": 24, "4": 37, "5": 2}}, "structure_before_relaxing_made_from_the_r2scan_host": {"lattice_angstrom": [[11.902, 0.351, 0.035], [0.346, 11.219, -0.423], [0.026, -0.409, 11.36]], "positions_angstrom": {"Al1": [9.3, 8.89, 8.03], "Al2": [11.86, 4.49, 6.2], "Al3": [4.35, 1.67, 6.8], "Al4": [8.43, 8.56, 0.82], "Al5": [2.98, 4.96, 9.39], "Al6": [7.0, 9.37, 9.69], "Al7": [3.85, 4.18, 2.3], "Al8": [6.9, 2.57, 5.66], "Al9": [3.5, 7.81, 3.26], "Al10": [11.81, 8.93, 9.89], "Al11": [4.44, 10.61, 8.64], "Al12": [4.52, 2.49, 10.44], "Al13": [7.47, 3.2, 0.11], "Al14": [6.92, 3.77, 2.6], "Al15": [9.24, 3.97, 4.76], "Al16": [11.14, 1.96, 3.05], "Al17": [2.06, 10.48, 10.51], "Al18": [3.44, 1.39, 0.8], "Al19": [4.9, 1.44, 3.65], "Al20": [9.99, 2.93, 9.36], "La21": [5.13, 9.78, 1.43], "La22": [1.77, 1.89, 4.65], "La23": [2.36, 7.33, 0.39], "La24": [8.06, 5.72, 7.54], "La25": [3.8, 4.68, 5.91], "La26": [9.76, 8.42, 4.97], "La27": [6.03, 10.13, 5.41], "La28": [9.62, 0.05, 11.1], "La29": [11.67, 9.86, 2.2], "La30": [1.97, 9.15, 6.77], "La31": [8.18, 0.57, 3.15], "La32": [9.5, 5.98, 2.02], "La33": [11.05, 5.88, 10.09], "La34": [6.25, 5.96, 11.46], "La35": [5.01, 7.25, 8.21], "La36": [10.38, 0.74, 6.16], "La37": [7.34, 1.38, 8.5], "La38": [1.22, 1.65, 8.37], "La39": [0.93, 6.02, 3.69], "La40": [6.2, 6.78, 4.0], "La41": [1.05, 3.59, 0.58], "O42": [6.67, 6.02, 9.24], "O43": [5.27, 9.36, 9.53], "O44": [6.36, 11.12, 3.05], "O45": [8.87, 2.27, 10.58], "O46": [7.46, 8.31, 5.11], "O47": [4.96, 0.54, 7.99], "O48": [7.23, 2.28, 1.58], "O49": [0.37, 2.91, 2.79], "O50": [3.19, 5.73, 7.82], "O51": [6.2, 2.88, 10.28], "O52": [7.64, 4.69, 0.99], "O53": [12.26, 10.57, 10.26], "O54": [4.11, 6.01, 10.33], "O55": [9.74, 10.0, 6.77], "O56": [2.66, 10.66, 8.82], "O57": [8.08, 4.72, 3.63], "O58": [3.86, 3.14, 0.79], "O59": [9.28, 10.05, 1.13], "O60": [11.23, 5.34, 0.81], "O61": [9.39, 4.5, 8.97], "O62": [1.52, 5.15, 10.35], "O63": [2.8, 2.41, 6.84], "O64": [12.05, 8.43, -0.02], "O65": [2.43, 5.17, 1.93], "O66": [9.97, 7.36, 7.38], "O67": [11.64, 3.03, 9.91], "O68": [3.3, 3.22, 9.47], "O69": [9.7, 1.56, 8.29], "O70": [3.51, 6.43, 4.32], "O71": [8.2, 3.64, 6.13], "O72": [6.38, 2.58, 3.97], "O73": [10.9, 7.7, 3.02], "O74": [7.8, 10.93, 9.62], "O75": [3.91, 0.74, 2.31], "O76": [11.94, 5.48, 7.62], "O77": [9.17, 7.18, 0.04], "O78": [2.93, 9.75, 0.13], "O79": [1.45, 4.36, 5.23], "O80": [5.48, 4.82, 2.44], "O81": [4.25, 0.88, 5.23], "O82": [11.83, 2.78, 6.47], "O83": [4.68, 8.94, 3.89], "O84": [0.63, 7.84, 8.44], "O85": [10.08, 10.42, 3.91], "O86": [5.85, 6.05, 6.28], "O87": [10.1, 9.11, 9.56], "O88": [4.31, 0.71, 10.6], "O89": [1.86, 8.15, 2.77], "O90": [4.45, 7.54, 1.73], "O91": [7.6, 8.51, 8.27], "O92": [3.75, 3.02, 3.64], "O93": [6.97, 8.97, -0.08], "O94": [0.71, -0.14, 6.87], "O95": [4.27, 9.36, 7.08], "O96": [5.56, 2.94, 6.74], "O97": [7.63, 7.64, 2.16], "O98": [1.78, 1.26, 0.33], "O99": [10.35, 1.06, 1.81], "O100": [12.06, 0.73, 3.94], "O101": [12.3, 7.82, 5.73], "O102": [7.41, 0.93, 6.06], "O103": [10.54, 5.09, 5.1], "O104": [9.74, 2.4, 4.11], "Zn105": [11.75, 7.16, 7.25]}}, "gap_in_hse06_ev": 5.37, "gap_in_r2scan_ev": 4.31, "levels": [{"charges": "0/−1", "above_valence_edge_in_hse06_ev": 0.89, "below_conduction_edge_in_hse06_ev": 4.48, "above_valence_edge_in_r2scan_ev": 0.27, "notes_on_hse06": ["Here the spin changes on the atoms beside the Zn, and hardly on the Zn itself."]}], "vertical_levels": [{"from_charge": "0", "to_charge": "−1", "above_valence_edge_in_hse06_ev": 2.54, "below_conduction_edge_in_hse06_ev": 2.83}], "states_in_hse06": [{"charge": "0", "unpaired_electrons": 1, "carriers": "on or beside the defect", "lowest_of_the_charges_tried_at_fermi_levels": "below 0.89 eV", "formation_energy_in_r2scan_ev": 5.98, "bonds_of_the_added_Zn": "O at 1.90, O at 1.98, O at 1.98, O at 1.98 Å", "atoms_with_most_spin": [{"atom": "O76", "spin": 0.58, "from_the_added_atom_angstrom": 2.0, "bonds": "Al at 1.79, Zn at 1.98, La at 2.61 Å"}, {"atom": "O61", "spin": 0.39, "from_the_added_atom_angstrom": 3.6, "bonds": "Al at 1.77, La at 2.44, La at 2.45 Å"}], "unpaired_electrons_tried_in_either_method": [1], "starts": {"HSE06": 3, "r²SCAN": 8}, "largest_force_ev_per_angstrom": 0.013, "relaxed_positions_of_atoms_that_moved_over_0.15_angstrom": {"La33": [11.07, 6.05, 10.15], "O60": [11.11, 5.24, 0.68], "O61": [9.71, 4.54, 8.77], "O66": [9.79, 7.32, 7.37], "O67": [11.71, 2.79, 9.91], "O76": [11.77, 5.21, 7.77], "O84": [0.76, 7.86, 8.58]}}, {"charge": "−1", "unpaired_electrons": 0, "lowest_of_the_charges_tried_at_fermi_levels": "above 0.89 eV", "formation_energy_in_r2scan_ev": 6.25, "correction_included_in_hse06_ev": 0.09, "bonds_of_the_added_Zn": "O at 1.89, O at 1.92, O at 2.00, O at 2.05 Å", "unpaired_electrons_tried_in_either_method": [0], "starts": {"HSE06": 1, "r²SCAN": 7}, "largest_force_ev_per_angstrom": 0.03, "relaxed_positions_of_atoms_that_moved_over_0.15_angstrom": {"O60": [11.14, 5.26, 0.69], "O66": [9.83, 7.29, 7.38], "O76": [11.92, 5.26, 7.73], "O84": [0.82, 7.91, 8.58], "O101": [12.39, 7.96, 5.61]}}]}